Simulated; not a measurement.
{"formula": "Hf3Zr3MnSb2", "space_group": "P-62m", "property": "electric field gradients and quadrupole couplings", "method": {"name": "r²SCAN", "program": "dft", "known_error": "In our tests on 74 crystals, none a known magnet or with a U, 83 quadrupole couplings lay typically 10% from the measured ones, but small ones can be far off, and in four salts with nearly degenerate d orbitals Fe's Mössbauer splittings were mostly 1.6 to 3 times too large."}, "notes": ["The gradients are for atoms at rest. Vzz is the tensor's principal value of largest size. A coupling is the size of eQVzz/h, for the isotope's tabulated quadrupole moment Q (Stone, IAEA, INDC(NDS)-0833, 2021).", "Spin–orbit coupling is left out, which can move the gradients at and beside Hf and Sb. In our tests it moved some heavy elements' by next to nothing, and Bi's in Bi₂Se₃ by over half.", "The gradients are those of the magnetic state, whose order, uneven filling of the orbitals or slight distortion can give a site a gradient or an asymmetry that the structure's symmetry forbids. Where it makes a site's atoms differ, the largest is given. An NQR line leaves out the hyperfine field of that order, which would split it.", "The remaining notes are on the crystal's structure and ground state.", "r²SCAN can give a metal moments that are too large, or that the real one lacks, and can choose the wrong order."], "caution": "Some of these results are doubtful; see the notes after them.", "structure": {"cell": {"a": 7.686, "c": 3.763}, "sites": [["Hf", "3f", 0.2396, 0, 0], ["Zr", "3g", 0.5997, 0, 0.5], ["Mn", "1b", 0, 0, 0.5], ["Sb", "2c", "1/3", "2/3", 0]], "relaxed_in": "r²SCAN", "starting_structure": "a calculated one from the Open Quantum Materials Database"}, "values": {"sites": {"Hf": {"Vzz_1e21_V_per_m2": -3.84, "asymmetry": 0.2, "isotope": "177Hf", "quadrupole_coupling_size_MHz": 313, "highest_NQR_line_MHz": 66.8}, "Zr": {"Vzz_1e21_V_per_m2": -6.63, "asymmetry": 0.63, "isotope": "91Zr", "quadrupole_coupling_size_MHz": 28.2, "highest_NQR_line_MHz": 7.94}, "Mn": {"Vzz_1e21_V_per_m2": 3.09, "asymmetry": 0.09, "isotope": "55Mn", "quadrupole_coupling_size_MHz": 24.7, "highest_NQR_line_MHz": 7.38}, "Sb": {"Vzz_1e21_V_per_m2": 0.49, "asymmetry": 0.2, "Vzz_axis": "along c", "isotope": "121Sb", "quadrupole_coupling_size_MHz": 6.46, "highest_NQR_line_MHz": 1.92}}}, "ground_state": {"method": "r²SCAN", "program": "dft", "energy_above_hull_meV_per_atom": 0, "magnetic_order": "antiferromagnetic"}, "notes_on_the_results": {"notes": ["By Löwdin's projections, Sb's p orbital along the axis of Vzz holds 1.24 electrons, and the two across it 1.27 each on average. These counts move charge from anions to cations, so they compare only between sites with like neighbours, and to about 0.03 electron. In our tests an imbalance of under 0.2 electron followed the gradient poorly.", "At Hf, Zr and Mn, a coarser mesh of k-points may change the gradient by up to a quarter, or by 0.04 × 10²¹ V/m² where it is small."]}, "run_times": {"this_property": ["r²SCAN single point with electric field gradients, 2 runs (18 atoms, spin-polarised): 2.1 min (240 k-points) and 3.4 min (504 k-points) on 16 vCPUs (AMD EPYC).", "r²SCAN single point (18 atoms, 312 k-points, spin-polarised): 3.0 min on 16 vCPUs (AMD EPYC).", "Together these used 2.3 vCPU-hours."]}}